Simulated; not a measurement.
{"formula": "Mn2RuSi", "space_group": "F-43m", "property": "altermagnetism and spin splitting", "method": {"name": "r²SCAN", "program": "dft", "known_error": "Its classing of a given order agreed with a second analysis for all 137 antiferromagnets in our tests, so it is as sure as the calculated order and structure."}, "notes": ["In the calculated order, spins are opposed in 3/4 of the Mn1–Mn2 pairs at 2.55 Å. An element's sites are numbered as they come in the structure. The real crystal's pattern can be another.", "The remaining notes are on the crystal's structure and ground state.", "r²SCAN can give a metal moments that are too large, or that the real one lacks, and can choose the wrong order.", "r²SCAN's large moments on Mn made several metals' volumes over 5% too large in our tests."], "caution": "The crystal's structure or ground state is in some doubt; see the notes after the results.", "values": {"is_altermagnet": false, "largest_spin_moment_within_a_sphere_μB": 3.38}, "structure": {"cell": {"a": 5.88}, "sites": [["Mn", "4a", 0, 0, 0], ["Mn", "4c", 0.25, 0.25, 0.25], ["Ru", "4b", 0.5, 0.5, 0.5], ["Si", "4d", 0.75, 0.75, 0.75]], "relaxed_in": "r²SCAN", "starting_structure": "a calculated one from the Materials Project"}, "ground_state": {"method": "r²SCAN", "program": "dft", "energy_above_hull_meV_per_atom": 58, "magnetic_order": "antiferromagnetic"}, "notes_on_the_results": {"notes": ["It isn't an altermagnet, since a translation takes one spin's atoms to the other's, which makes the two spins' bands the same at every k-point. None of the orders that were searched is one.", "The remaining notes are on the crystal's structure and ground state.", "In its magnetic order, a distortion strains the crystal by up to 0.6% and shifts atoms by up to 0.04 Å, which is averaged out in the structure that is given."]}}